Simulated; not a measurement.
{"subject": "cubic ZnS with Al on 6.25% of the Zn sites (1.6×10²¹ cm⁻³)", "series": ["Dopants on 6.25% of the Zn sites of cubic ZnS (1.6×10²¹ cm⁻³)", "Al on Zn in cubic ZnS"], "host": {"name": "cubic ZnS", "space_group": "F-43m", "conventional_vectors_ang": {"a": [5.39, 0.0, 0.0], "b": [0.0, 5.39, 0.0], "c": [0.0, 0.0, 5.39]}, "about": "Its lattice was relaxed beforehand in our DFT code, with r²SCAN.", "conduction_edge_at": "Γ", "valence_edge_at": "Γ"}, "cell": {"about": "One neutral dopant in a periodic cell with the undoped lattice, so the dopants form an ordered array, all of them substitutional, with no pairs, clusters or compensating defects. It doesn't show whether so much can be dissolved, or how much of it would be active in a real sample. In particular, one neutral dopant can't form a negative DX centre by taking another's electron.", "formula": "Zn15S16Al", "nearest_dopants_apart_ang": 9.3, "vectors_ang": [[-5.39, 5.39, 5.39], [5.39, -5.39, 5.39], [5.39, 5.39, -5.39]]}, "structure": {"method": "r²SCAN in VASP 6.6.1 (our patched build), on a k-mesh of 3×3×3, through Γ, with our own optimiser. PBEsol first relaxed 6 starts with no symmetry in a cell of 64 atoms: the dopant on its site, with its neighbours moved out or in, with a bond broken in either of two ways, and shaken. r²SCAN then relaxed the lowest few there, each with the symmetry that it nearly had, and the best once more with no symmetry and a bond stretched. The lowest, and up to three others that might be lower at this concentration, were then relaxed in this cell. A form with less symmetry is taken only if it's lower by about 0.03 eV. In r²SCAN, a dopant whose valence differs from the replaced atom's began with a moment, and unless one is given lost it, or was lower without it. A hybrid's own relaxation, which wasn't run, might trap a carrier that this leaves free.", "site": "Zn site, beside 4 S", "point_group": "-43m", "keeps_the_site's_symmetry": true, "dopant's_move_ang": 0.0, "bonds_ang": ["S 2.279", "S 2.279", "S 2.279", "S 2.279"], "the_replaced_atom's_bonds_ang": ["S 2.334", "S 2.334", "S 2.334", "S 2.334"], "atoms_near_the_dopant_ang": ["Al 0.000 0.000 0.000", "S 1.316 -1.316 -1.316", "S -1.316 -1.316 1.316", "S -1.316 1.316 -1.316", "S 1.315 1.316 1.316", "Zn 0.028 -2.707 2.707", "Zn 0.028 2.707 -2.707", "Zn -2.707 0.028 2.707", "Zn 2.707 2.707 -0.028", "Zn 2.707 -0.028 2.707", "Zn -2.707 2.707 0.028", "Zn -0.028 2.707 2.707", "Zn -0.028 -2.707 -2.707", "Zn 2.707 0.028 -2.707", "Zn 2.707 -2.707 0.028", "Zn -2.707 -0.028 -2.707", "Zn -2.707 -2.707 -0.028"]}, "lattice_strain": {"method": "r²SCAN in VASP 6.6.1 (our patched build): the doped cell's stress, less the undoped cell's and corrected for the plane waves' cutoff and the forces left on its atoms, over the host's stiffness. This is the strain that would free the cell, to first order, averaged over the dopant's orientations. It includes the free carriers' own effect. The bands below are at the undoped lattice, and the gap's further change is the undoped host's under this strain, in r²SCAN.", "known_error": "Against measured lattices, for 17 dopants in Si, Ge, diamond, GaAs, GaSb and two oxides, the median error in the strain over the dopants' density was 0.25 Å³, or 9%, with every sign right, which passed our check. In those oxides, Nb's in SrTiO₃ was 1% too large, and Sn's in In₂O₃ 37% too small. It has no layered host. ", "mean_linear_strain_percent": 0.346, "linear_strain_over_the_dopants'_density_ang3": 2.16, "gap's_further_change_eV": -0.048}, "bands": {"method": "Each method is a self-consistent run in VASP 6.6.1 (our patched build) on the structure above, with a Gaussian smearing of 0.08 eV and no spin–orbit coupling. Our own script unfolds its orbitals by projecting them on the host's Bloch states. A doped cell's band edge is where most of the weight of the host's edge state has gone, so the dopant's own states may lie in the gap beyond it. Where the dopant splits degenerate states, an edge or valley is the mean of those that fold onto one k-point of the cell. Changes are from the same cell with no dopant, and an edge's own shift is against the mean potential at the cores of the host's atoms beyond the dopant's neighbours. A share on an atom is that of the weight within all the atoms' spheres. Carriers count as free where over half of their orbital (or 35%, if that gives a whole number of them) lies on the host's few states nearest the edge, or nearly all on its nearest dozen, and the edge itself holds some. Two filled orbitals that share one such state evenly count as one. The plane waves reach 430 eV, with the PAW files Al_GW, S_GW and Zn_GW. The undoped host's Fermi surface for that many carriers comes from fine k-meshes of its primitive cell, in the same method, at 0 K, and gives the rigid bands' values. The unfolded band's shift and slope at 4 pairs of k-points then give the values with the dopant, and those with the same carriers in a uniform background in its place. Those points lie away from the array's Bragg planes, on HSE06's surface for the nearest of 0.5, 1, 2 or 3 carriers in the cell. An ordered array also slows an orbital just by mixing in the host's states that it folds nearby, as a random alloy wouldn't. So the slope is divided by that which the same mixture of up to 14 of the nearest would have in the rigid bands. The Fermi level and the edges keep the array's repulsion between those states, except among nearly level ones, whose mean is taken. The optical mass is ne²/ε₀ωp², with ωp unscreened, so a measured plasma edge lies lower by about √ε∞. It has no enhancement by phonons. None of these functionals has the carriers' dynamical screening, which narrows a real doped crystal's gap, and only the hybrid has part of their exchange. The absorption edge is the lowest vertical transition that the carriers don't block, whether or not it's allowed, with no excitons or band tails. The band that holds no carriers is taken to shift as its edge does. The array folds host states near the conduction edge onto each other, and the dopant's self-consistent potential mixes them. The scattering potential is the root-mean-square matrix element between those that first become nearly level, about 1.21 eV from the edge and 1.17 Å⁻¹ apart, times the cell's volume. Where a second band is nearly level at the same wavevector, the mean includes the element with it too, which may be zero by symmetry. In the Born approximation the rate of scattering between them goes as its square. It isn't a mobility, and says nothing of scattering between other states. It's left out where the dopant mixes them strongly with further levels.", "known_error": "The masses missed our check against measured plasma energies: for 10 pairs of host and dopant, HSE06's median error was 32%, and the meta-GGAs' 19 to 34%. In HSE06, Mo in In₂O₃ got no mass, and counts as a miss. P in Ge was within 1%, Sn in In₂O₃ about 10% too light, C in GaAs 45% too heavy, and Nb in SrTiO₃ 65% too light. Two labs' masses for Al in ZnO themselves differ by a factor of 1.8. The rise of the absorption edge, or of the Fermi level over the valence edge, missed our check: for 10 donors in oxides and GaN, HSE06's was always above the measured one, by a median of 0.24 eV, or 82%, and the meta-GGAs' by 0.23 to 0.29 eV. It had the right order in 39 of the 41 pairs of one lab's samples that differ by over 0.05 eV. The gap's narrowing by carriers missed our check: for Si in β-Ga₂O₃ and Zn in GaAs, HSE06 gave only about 12% of that inferred from measurements, and the meta-GGAs about 5%. In our tests on F in ZnO and Al in Si, a cutoff of 620 eV with finer grids moved the meta-GGAs' change of gap, Fermi level and mass by at most 1%. For Al in 54 atoms of Si, a finer k-mesh moved HSE06's by 3%, 1% and under 1%. The array's shape matters. For 147 dopants in two shapes of cell, scaled to one concentration, r²SCAN's change of gap differed by a median of 0.012 eV (28% of it), and for one in ten by over 0.04 eV, or more than its own size. Between two shapes of cell, for 120 donors and acceptors in r²SCAN, the dopant's effect on the Fermi level differed by a median of 0.006 eV (2% of its depth), and for one in ten by over 0.04 eV (9%). Its effect on the mass differed by under 4% of the mass for nine in ten. ", "HSE06, a screened hybrid": {"k_mesh": "2×2×2, shifted off Γ", "spin": "It was run without spin.", "outcome": "Each dopant gives 1 free electron to the host's conduction band, or 1.6×10²¹ cm⁻³.", "undoped_gap_eV": 3.355, "gap_change_eV": -0.118, "conduction_edge": {"shift_eV": -0.26, "weight_kept_percent": 99, "on_the_dopant_percent": 3.0}, "valence_edge": {"shift_eV": -0.143, "weight_kept_percent": 95, "on_the_dopant_percent": 0.3}, "free_electrons": {"with_the_dopant": {"fermi_level_above_the_conduction_edge_eV": 1.251, "fermi_level_above_the_valence_edge_eV": 4.488, "absorption_edge's_rise_eV": 1.259, "optical_mass_in_electron_masses": 0.47, "unscreened_plasma_energy_eV": 2.16}, "undoped_in_a_uniform_background": {"gap_change_eV": -0.174, "fermi_level_above_the_conduction_edge_eV": 1.279, "absorption_edge's_rise_eV": 1.231, "optical_mass_in_electron_masses": 0.461, "unscreened_plasma_energy_eV": 2.18}, "undoped_with_rigid_bands": {"fermi_level_above_the_conduction_edge_eV": 1.219, "absorption_edge's_rise_eV": 1.345, "optical_mass_in_electron_masses": 0.488, "unscreened_plasma_energy_eV": 2.12, "states_at_the_fermi_level_per_eV_cm3": 6.5e+21}}, "band_at_the_fermi_surface": {"slope_over_the_undoped_band's": 1.04, "at_each_pair_of_k_points": [1.06, 1.05, 1.03, 1.03], "with_only_the_seven_nearest_put_down_to_the_array": 1.03, "with_the_array's_own_slowing": 1.0, "weight_kept_percent": 95, "on_the_dopant_percent": 4.9, "mostly_in_its_shell": "s", "on_the_replaced_atom_when_undoped_percent": 2.8}, "scattering_potential_for_electrons_eV_ang3": 6.0, "notes": ["The dopant's effect on the Fermi level's depth is uncertain, as another method's note shows."]}, "r²SCAN, a meta-GGA": {"k_mesh": "6×6×6, shifted off Γ", "spin": "It was run without spin.", "outcome": "Each dopant gives 1 free electron to the host's conduction band, or 1.6×10²¹ cm⁻³.", "undoped_gap_eV": 2.704, "gap_change_eV": 0.037, "conduction_edge": {"shift_eV": -0.094, "weight_kept_percent": 100, "on_the_dopant_percent": 2.7}, "valence_edge": {"shift_eV": -0.132, "weight_kept_percent": 94, "on_the_dopant_percent": 0.3}, "free_electrons": {"with_the_dopant": {"fermi_level_above_the_conduction_edge_eV": 1.159, "fermi_level_above_the_valence_edge_eV": 3.9, "absorption_edge's_rise_eV": 1.32, "optical_mass_in_electron_masses": 0.513, "unscreened_plasma_energy_eV": 2.07}, "undoped_in_a_uniform_background": {"gap_change_eV": -0.031, "fermi_level_above_the_conduction_edge_eV": 1.183, "absorption_edge's_rise_eV": 1.276, "optical_mass_in_electron_masses": 0.502, "unscreened_plasma_energy_eV": 2.09}, "undoped_with_rigid_bands": {"fermi_level_above_the_conduction_edge_eV": 1.178, "absorption_edge's_rise_eV": 1.302, "optical_mass_in_electron_masses": 0.503, "unscreened_plasma_energy_eV": 2.09, "states_at_the_fermi_level_per_eV_cm3": 8.2e+21}, "rigid_bands'_change_with_spin_orbit_coupling": {"fermi_level's_depth_eV": 0.0, "optical_mass_percent": 0}}, "band_at_the_fermi_surface": {"slope_over_the_undoped_band's": 0.98, "at_each_pair_of_k_points": [0.96, 0.97, 0.98, 0.99], "with_only_the_seven_nearest_put_down_to_the_array": 0.97, "with_the_array's_own_slowing": 0.96, "weight_kept_percent": 96, "on_the_dopant_percent": 3.9, "mostly_in_its_shell": "s", "on_the_replaced_atom_when_undoped_percent": 2.9}, "scattering_potential_for_electrons_eV_ang3": 2.0, "notes": ["The dopant's effect on the Fermi level's depth is uncertain. Against the uniform background it's -0.02 eV by the sampled k-points, but -0.07 eV by the two cells' own k-meshes, of a depth of 1.16 eV."]}, "TASK, a meta-GGA made for band gaps": {"k_mesh": "6×6×6, shifted off Γ", "spin": "It was run without spin.", "outcome": "Each dopant gives 1 free electron to the host's conduction band, or 1.6×10²¹ cm⁻³.", "undoped_gap_eV": 3.814, "gap_change_eV": 0.002, "conduction_edge": {"shift_eV": -0.123, "weight_kept_percent": 100, "on_the_dopant_percent": 2.2}, "valence_edge": {"shift_eV": -0.125, "weight_kept_percent": 94, "on_the_dopant_percent": 0.2}, "free_electrons": {"with_the_dopant": {"fermi_level_above_the_conduction_edge_eV": 0.963, "fermi_level_above_the_valence_edge_eV": 4.779, "absorption_edge's_rise_eV": 1.08, "optical_mass_in_electron_masses": 0.502, "unscreened_plasma_energy_eV": 2.1}, "undoped_in_a_uniform_background": {"gap_change_eV": -0.097, "fermi_level_above_the_conduction_edge_eV": 0.99, "absorption_edge's_rise_eV": 1.009, "optical_mass_in_electron_masses": 0.483, "unscreened_plasma_energy_eV": 2.13}, "undoped_with_rigid_bands": {"fermi_level_above_the_conduction_edge_eV": 0.969, "absorption_edge's_rise_eV": 1.084, "optical_mass_in_electron_masses": 0.497, "unscreened_plasma_energy_eV": 2.11, "states_at_the_fermi_level_per_eV_cm3": 9.6e+21}}, "band_at_the_fermi_surface": {"slope_over_the_undoped_band's": 0.99, "at_each_pair_of_k_points": [0.97, 0.98, 0.99, 1.0], "with_only_the_seven_nearest_put_down_to_the_array": 0.96, "with_the_array's_own_slowing": 0.95, "weight_kept_percent": 93, "on_the_dopant_percent": 3.2, "mostly_in_its_shell": "s", "on_the_replaced_atom_when_undoped_percent": 3.0}, "scattering_potential_for_electrons_eV_ang3": 16.0, "notes": ["The dopant's effect on the Fermi level's depth is uncertain. Against the uniform background it's -0.03 eV by the sampled k-points, but -0.10 eV by the two cells' own k-meshes, of a depth of 0.96 eV."]}, "LAK, a meta-GGA made for gaps and bonding": {"k_mesh": "6×6×6, shifted off Γ", "spin": "It was run without spin.", "outcome": "Each dopant gives 1 free electron to the host's conduction band, or 1.6×10²¹ cm⁻³.", "undoped_gap_eV": 3.19, "gap_change_eV": 0.057, "conduction_edge": {"shift_eV": -0.077, "weight_kept_percent": 100, "on_the_dopant_percent": 3.0}, "valence_edge": {"shift_eV": -0.134, "weight_kept_percent": 94, "on_the_dopant_percent": 0.3}, "free_electrons": {"with_the_dopant": {"fermi_level_above_the_conduction_edge_eV": 1.048, "fermi_level_above_the_valence_edge_eV": 4.295, "absorption_edge's_rise_eV": 1.224, "optical_mass_in_electron_masses": 0.535, "unscreened_plasma_energy_eV": 2.03}, "undoped_in_a_uniform_background": {"gap_change_eV": 0.001, "fermi_level_above_the_conduction_edge_eV": 1.075, "absorption_edge's_rise_eV": 1.195, "optical_mass_in_electron_masses": 0.518, "unscreened_plasma_energy_eV": 2.06}, "undoped_with_rigid_bands": {"fermi_level_above_the_conduction_edge_eV": 1.079, "absorption_edge's_rise_eV": 1.197, "optical_mass_in_electron_masses": 0.515, "unscreened_plasma_energy_eV": 2.07, "states_at_the_fermi_level_per_eV_cm3": 8.2e+21}}, "band_at_the_fermi_surface": {"slope_over_the_undoped_band's": 0.96, "at_each_pair_of_k_points": [0.93, 0.94, 0.97, 0.98], "with_only_the_seven_nearest_put_down_to_the_array": 0.95, "with_the_array's_own_slowing": 0.93, "weight_kept_percent": 94, "on_the_dopant_percent": 5.0, "mostly_in_its_shell": "s", "on_the_replaced_atom_when_undoped_percent": 3.0}, "scattering_potential_for_electrons_eV_ang3": 3.0, "notes": ["The dopant's effect on the Fermi level's depth is uncertain. Against the uniform background it's -0.03 eV by the sampled k-points, but -0.08 eV by the two cells' own k-meshes, of a depth of 1.05 eV."]}, "agreement": "The methods agree on the number of free carriers. At the undoped lattice the gap narrows in HSE06, and widens in r²SCAN and LAK, and changes by no more than 0.01 eV in TASK. Against the rigid bands', the optical mass changes by no more than 8% in HSE06, r²SCAN, TASK and LAK."}, "run_times": ["PBEsol relaxation of a doped cell in VASP, 6 runs (64 atoms): 271 to 1,250 s each on 8 vCPUs (AMD EPYC).", "r²SCAN relaxation of a doped cell in VASP, 2 runs (64 atoms): 914 to 4,850 s each on 32 vCPUs (AMD EPYC, Intel Xeon).", "r²SCAN relaxation of a doped cell in VASP (32 atoms): 479 s on 8 vCPUs (AMD EPYC).", "r²SCAN bands of the doped cell in VASP (32 atoms): 741 s on 16 vCPUs (AMD EPYC).", "r²SCAN stress of the doped cell in VASP (32 atoms): 610 s on 16 vCPUs (Intel Xeon).", "r²SCAN stress of the undoped cell in VASP (32 atoms): 962 s on 16 vCPUs (AMD EPYC).", "r²SCAN bands of the undoped cell in VASP (32 atoms): 592 s on 16 vCPUs (AMD EPYC).", "r²SCAN bands of the undoped cell with carriers in a uniform background in VASP (32 atoms): 579 s on 16 vCPUs (AMD EPYC).", "TASK bands of the doped cell in VASP (32 atoms): 618 s on 16 vCPUs (Intel Xeon).", "TASK bands of the undoped cell in VASP (32 atoms): 511 s on 16 vCPUs (AMD EPYC).", "TASK bands of the undoped cell with carriers in a uniform background in VASP (32 atoms): 556 s on 16 vCPUs (AMD EPYC).", "LAK bands of the doped cell in VASP (32 atoms): 515 s on 16 vCPUs (Intel Xeon).", "LAK bands of the undoped cell in VASP (32 atoms): 673 s on 16 vCPUs (AMD EPYC).", "LAK bands of the undoped cell with carriers in a uniform background in VASP (32 atoms): 530 s on 16 vCPUs (Intel Xeon).", "HSE06 bands of the doped cell in VASP (32 atoms): 1,084 s on 32 vCPUs (AMD EPYC).", "HSE06 bands of the undoped cell in VASP (32 atoms): 1,135 s on 32 vCPUs (AMD EPYC).", "HSE06 bands of the undoped cell with carriers in a uniform background in VASP (32 atoms): 1,510 s on 32 vCPUs (AMD EPYC)."]}